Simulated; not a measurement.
{"formula": "SbF3", "space_group": "Pnma", "property": "electric field gradients and quadrupole couplings", "method": {"name": "r²SCAN+rVV10", "program": "dft", "known_error": "In our tests on 74 crystals, 83 quadrupole couplings of various elements lay typically 10% from the measured ones, and within 25% four times in five, though small ones can be far off."}, "notes": ["The gradients are for atoms at rest. Vzz is the tensor's principal value of largest size. A coupling is the size of eQVzz/h, for the isotope's tabulated quadrupole moment Q (Stone, IAEA, INDC(NDS)-0833, 2021). A site's number counts its element's sites in the structure's order.", "Spin–orbit coupling is left out, which can move the gradients at and beside Sb. In our tests it moved some heavy elements' by next to nothing, and Bi's in Bi₂Se₃ by over half.", "The remaining notes are on the crystal's structure and ground state.", "The gap of a halide in r²SCAN+rVV10 is typically 25 to 35% too narrow, by our tests."], "caution": "The crystal's structure or ground state is in some doubt; see the notes after the results.", "structure": {"cell": {"a": 7.604, "b": 7.364, "c": 4.358}, "sites": [["Sb", "4c", 0.0534, 0.25, 0.0469], ["F", "4c", 0.4866, 0.25, 0.8943], ["F", "8d", 0.1411, 0.5734, 0.9046]], "relaxed_in": "r²SCAN+rVV10", "starting_structure": "a guess, made by putting other elements into another crystal's structure, and relaxing or resizing it with learned potentials"}, "values": {"sites": {"Sb": {"Vzz_1e21_V_per_m2": -34.8, "asymmetry": 0.02, "Vzz_axis": "at 48° to its shortest bond (to F)", "isotope": "121Sb", "quadrupole_coupling_size_MHz": 457, "highest_NQR_line_MHz": 137}, "F1": {"Vzz_1e21_V_per_m2": 12.2, "asymmetry": 0.09}, "F2": {"Vzz_1e21_V_per_m2": 11.0, "asymmetry": 0.25}}}, "measured": ["Measured on SbF3 (Ama2): field gradient asymmetry 0.052 (for Sb, at 298 K, by nuclear quadrupole resonance).", "Measured on SbF3 (Ama2): quadrupole coupling 527.1 MHz (for Sb, for ¹²¹Sb, at 298 K, by nuclear quadrupole resonance)."], "ground_state": {"method": "r²SCAN+rVV10", "program": "dft", "energy_above_hull_meV_per_atom": 5, "magnetic_order": "none"}, "notes_on_the_results": {"notes": ["Among the atoms of Sb, Vzz lies along 2 different directions.", "By Löwdin's projections, Sb's p orbital along the axis of Vzz holds 0.64 electrons, and the two across it 0.41 each on average. These counts move charge from anions to cations, so they compare only between sites with like neighbours, and to about 0.03 electron. In our tests such counts followed large changes of a gradient, but not always those of about 10%.", "The remaining notes are on the crystal's structure and ground state.", "The crystal's relaxation moved far from the starting structure.", "The crystal lies 5 meV per atom above another structure of this formula, a measured one (COD 1527327) in space group Ama2."]}, "run_times": {"this_property": ["r²SCAN+rVV10 single point with electric field gradients (16 atoms, 160 k-points): 19 s on 4 vCPUs (AMD EPYC).", "r²SCAN+rVV10 single point (16 atoms, 160 k-points): 27 s on 4 vCPUs (AMD EPYC).", "Together these used 3.1 vCPU-minutes."]}}